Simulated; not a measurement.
{"formula": "KZn2Br5", "space_group": "P2_1/m", "property": "effective masses", "method": {"name": "r²SCAN+rVV10 without spin–orbit coupling or phonons, as the bare bands' conductivity masses, averaged over each edge's carriers at 300 K", "program": "The DFT code and BoltzTraP2 26.3.1", "known_error": "We have no test on bands as narrow as its holes', whose masses depend strongly on the functional, and whose real carriers often hop as small polarons, while in our tests the electrons' masses of 12 semiconductors were 8% off HSE06's."}, "notes": ["A carrier's mass is the harmonic mean over directions.", "The distance to the next band is the least at one k-point, among the states within 0.1 eV of the edge.", "Coordinates of k are in the reciprocal axes of the conventional cell.", "The remaining notes are on the crystal's structure and ground state.", "The gap of a halide in r²SCAN+rVV10 is typically 25 to 35% too narrow, by our tests."], "caution": "The crystal's structure or ground state is in some doubt; see the notes after the results.", "structure": {"cell": {"a": 6.827, "b": 11.485, "c": 7.824, "beta": 127.28}, "sites": [["K", "2e", 0.3201, 0.25, 0.2828], ["Zn", "4f", 0.4746, 0.5872, 0.1513], ["Br", "2e", 0.2372, 0.25, 0.6928], ["Br", "4f", 0.221, 0.5828, 0.2552], ["Br", "4f", 0.2803, 0.5899, 0.765]], "relaxed_in": "r²SCAN+rVV10", "starting_structure": "a calculated one from the Alexandria database"}, "values": {"electron_mass_mₑ": 0.34, "electron_masses_by_direction_mₑ": {"along b": 0.32, "at 15° from c": 0.33, "at 15° from the normal to the bc plane": 0.37}, "electron_density_of_states_mass_mₑ": 0.33, "effective_density_of_conduction_states_at_300_K_per_cm3": 4.8e+18, "conduction_bottom_at": "Γ", "distance_to_the_next_conduction_band_eV": 0.84, "hole_mass_mₑ": 3.3, "hole_masses_by_direction_mₑ": {"along b": 2.3, "at 9° from the normal to the ab plane": 2.6, "at 9° from a": 10}, "hole_density_of_states_mass_mₑ": 4.8, "effective_density_of_valence_states_at_300_K_per_cm3": 2.7e+20, "valence_top_at": "near k = (0.33, 0, −0.04)", "distance_to_the_next_valence_band_eV": 0.02}, "ground_state": {"method": "r²SCAN+rVV10", "program": "dft", "energy_above_hull_meV_per_atom": 36, "magnetic_order": "none"}, "notes_on_the_results": {"notes": ["The remaining notes are on the crystal's structure and ground state.", "The crystal's relaxation moved far from the starting structure.", "The crystal's strongest bonds, judged by their lengths, formed layers before its relaxation, and now form a three-dimensional network."]}, "run_times": {"this_property": ["r²SCAN+rVV10 single point with band energies, 5 runs (16 atoms, 18 k-points): from 7 s (bands at 44 k-points) to 40 s (bands at 320 k-points) on 16 vCPUs, summing to 1.8 min.", "r²SCAN+rVV10 single point with band energies (16 atoms, 18 k-points, bands at 1 k-point): 14 s on 4 vCPUs (Intel Xeon).", "BoltzTraP2, band interpolation and Boltzmann transport (16 atoms, 5 bands, 467 irreducible k-points): 6 s on 4 vCPUs (AMD EPYC).", "Together these used 30 vCPU-minutes."]}}